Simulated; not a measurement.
{"formula": "CsTlThCl6", "space_group": "P-31c", "property": "refractive index and optical absorption", "method": {"name": "r²SCAN+rVV10 by independent particles, moved to HSE06's gap, without excitons, local fields, phonons or spin–orbit coupling", "program": "dft", "known_error": "In our tests on 54 crystals with direct gaps over 1.2 eV, it missed the refractive index measured below the gap by 3% on average, while Abbe numbers were about a quarter too high, and absorption near the edge was often only half the measured."}, "notes": ["If p, d or f levels of Tl form a band edge, spin–orbit coupling mixes them, which can brighten a weak or forbidden transition, though not one that parity forbids, and can shrink the spread between polarisations.", "The onsets share the error of HSE06's gap. In our tests on ten halides of Tl or Pb, HSE06 without spin–orbit coupling missed the measured gap by 0.3 eV on average, either way.", "In our tests on five halides of Tl or Pb, HSE06's gap with the coupling was 0.4 to 1.0 eV narrower than the measured one.", "The remaining notes are on the crystal's structure and ground state.", "Without spin–orbit coupling, the gap in r²SCAN+rVV10 of a halide of Tl or Pb is typically about 10% too narrow.", "With spin–orbit coupling a gap in r²SCAN+rVV10 is usually too narrow, so it needn't be nearer the real one than the gap without."], "caution": "Some of these results are doubtful; see the notes after them.", "structure": {"cell": {"a": 8.313, "c": 10.666}, "sites": [["Cs", "2c", "1/3", "2/3", 0.25], ["Tl", "2b", 0, 0, 0], ["Th", "2d", "2/3", "1/3", 0.25], ["Cl", "12i", 0.0738, 0.39, 0.6095]], "relaxed_in": "r²SCAN+rVV10", "starting_structure": "a calculated one from the Alexandria database"}, "values": {"refractive_index_at_long_wavelengths": 1.75, "electronic_permittivity": 3.06, "refractive_index_at_589_nm": 1.78, "refractive_index_at_589_nm_by_polarisation": {"across c": 1.8, "along c": 1.75}, "birefringence_at_long_wavelengths": 0.049, "birefringence_at_589_nm": 0.054, "abbe_number": 31, "onset_of_direct_absorption_at_1_per_μm_eV": 4.98, "onset_above_band_gap_eV": 0.06, "onset_of_direct_absorption_at_10_per_μm_eV": 5.78, "direct_absorption_at_589_nm_per_μm": 0, "efficiency_of_an_ideal_solar_cell_0.5_μm_thick_by_direct_absorption_percent": 0.0}, "ground_state": {"method": "r²SCAN+rVV10", "program": "dft", "energy_above_hull_meV_per_atom": 89, "magnetic_order": "none"}, "notes_on_the_results": {"notes": ["Every transition is moved up by 0.71 eV, which makes the least direct gap 4.92 eV, as in HSE06. That is also its band gap.", "The transition across r²SCAN+rVV10's least direct gap, at Γ, is weak: its Kane energy 2|p|²/m is 0.66 eV, as a mean over polarisations (0.00 across c and 2.0 along c). The first transition at that point whose mean Kane energy is 1 eV or more lies 1.22 eV higher.", "Some polarisation reaches 1 per μm at 4.93 eV, and at 5.59 eV all of them do, a spread of 0.66 eV. By axis, it is first reached at 5.59 eV across c and 4.93 eV along c.", "Up to 12 eV, the mean ε₂, smoothed by 0.1 eV, has peaks of 3.7 at 6.5 eV, 5.1 at 7.4 eV and 3.7 at 10.5 eV.", "Spin–orbit coupling, which is left out, narrows the least direct gap by 0.19 eV, and may move the onsets by as much."]}, "run_times": {"this_property": ["HSE06 single point with band energies (18 atoms, 12 k-points, bands at 2 k-points): 35 s on 16 vCPUs (Intel Xeon).", "r²SCAN+rVV10 single point with independent-particle optics (18 atoms, 24 k-points, 209 bands, k·p interpolation between the k-points): 2.3 min on 4 vCPUs (Intel Xeon).", "r²SCAN+rVV10 single point with independent-particle optics (18 atoms, 24 k-points, 1 k-point for the optics, 75 empty bands): 86 s on 4 vCPUs (Intel Xeon).", "Together these used 24 vCPU-minutes."]}}